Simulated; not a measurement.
{"material": "amorphous In₄₇Zn₃₀W₁₄Sn₉ oxide", "family": "amorphous oxide semiconductors", "design": {"base": "In", "second": "Sn", "second_percent": 9, "third": "W", "third_percent": 14, "fourth": "Zn", "fourth_percent": 30}, "nominal_atomic_percent": {"In": 18.04, "O": 61.61, "Sn": 3.45, "W": 5.37, "Zn": 11.52}, "method": "One cell of this glass, which learned potentials quenched from the melt and DFT then relaxed. One cell's values scatter about the glass's. Springs kept the hot anions from pairing. So fast a quench leaves more disorder than a real glass has, and the composition may really crystallise or unmix. VASP then calculated the cells in r²SCAN+rVV10 at one k-point, without spin. A cell counts as relaxed if no force is over 0.15 eV/Å. A learned potential proposes how the ions follow a strain or a field, and directions in which it slides are pinned. That can leave one cell's modulus a fifth too high. The moduli are Voigt's averages, an upper bound. Neighbours are counted within 1.32 times the cation's usual distance to its three nearest anions, and their means are over the cations. The mean bond length averages each kind of bond's median. The formation energy is from the elements' crystals and molecules, whose runs had their own cutoff and k-meshes, with no correction. The electrons' responses are plain r²SCAN's. The spectrum is of independent electrons on a finer mesh, with the empty bands raised by HSE06's shift. Tauc's line is fitted where α is 30,000 to 200,000 per cm, and no gap is given where it ends well below the cells' lowest transitions. The index is at 633 nm, from ε∞ in a finite field, with that spectrum's dispersion.", "check_against_measurements": {"summary": "Against measurements on dense films and bulk glasses of oxides and oxynitrides, this method's mean error, and its root-mean-square error in a change, were: density 1% low and 5% (45 cases); Young's modulus 18% low and 21% (29 cases); index 1% high and 3% (34 cases); dielectric constant κ 3% low and 37% (76 cases); Tauc gap 13% low and 23% (31 cases, and 1 with no value). Over amorphous materials of all sorts, they were 1% high and 2% for 50 bond lengths, and 1% high and 13% for 53 coordination numbers. No formation energy or thermal conductivity was compared.", "properties": {"density": {"bar": "met", "least_change_taken_as_resolved": "12%"}, "Young's modulus": {"bar": "missed, with an error in a change of 21% (23% among films), against a bar of 11% and 64% for predicting no change", "least_change_taken_as_resolved": "26%"}, "refractive index": {"bar": "missed, with an error in a change of 4.1% among films, against a bar of 3.5% and 19% for predicting no change", "least_change_taken_as_resolved": "7%"}, "dielectric constant κ": {"bar": "missed, with an error in a change of 37% (45% among films), against a bar of 15% and 90% for predicting no change", "least_change_taken_as_resolved": "57%"}, "mean bond length": {"bar": "missed, with an error in a change of 2.7% among films, against a bar of 2% and 22% for predicting no change", "least_change_taken_as_resolved": "4%"}, "mean coordination number": {"bar": "missed, with an error in a change of 13% (15% among films), against a bar of 10% and 69% for predicting no change", "least_change_taken_as_resolved": "17%"}}}, "atoms_in_the_cell": {"In": 18, "O": 60, "Sn": 3, "W": 5, "Zn": 12}, "density_g_per_cm3": 6.852, "youngs_modulus_gpa": 110.327, "mean_coordination": 5.342, "mean_bond_length_angstrom": 2.077, "formation_energy_ev_per_atom": -1.839, "bulk_modulus_gpa": 112.163, "shear_modulus_gpa": 41.288, "failures": [], "structure_from_the_learned_potential": {"cubic_cell_side_angstrom": 10.735, "positions_angstrom": {"In": [[0.619, 6.156, 6.048], [7.3, 3.317, 9.735], [9.425, 6.754, 2.996], [7.797, 10.172, 9.14], [3.883, 6.608, 2.664], [1.32, 4.763, 3.125], [3.809, 4.123, 0.368], [1.936, 1.098, 1.687], [8.517, 1.706, 6.866], [3.335, 5.551, 8.073], [10.095, 1.395, 3.579], [10.677, 4.146, 8.842], [6.674, 4.944, 2.242], [3.316, 7.902, 5.51], [9.776, 9.2, 5.772], [4.806, 10.105, 3.617], [1.264, 2.963, 6.214], [2.384, 0.216, 5.402]], "O": [[0.548, 6.851, 3.951], [1.317, 9.131, 5.292], [10.383, 7.829, 7.196], [10.155, 7.747, 1.141], [8.56, 10.013, 0.596], [3.624, 2.058, 0.881], [3.059, 5.879, 4.537], [3.318, 0.908, 3.418], [0.778, 10.275, 2.483], [6.794, 1.095, 10.182], [4.639, 4.153, 6.65], [0.625, 2.63, 2.354], [1.243, 8.1, 9.975], [0.983, 10.667, 7.785], [7.342, 5.429, 8.796], [6.387, 8.909, 4.763], [6.252, 8.231, 10.33], [2.038, 7.07, 1.615], [5.799, 6.312, 3.696], [9.221, 10.357, 4.203], [8.646, 7.492, 4.9], [0.884, 0.229, 10.636], [2.125, 5.37, 10.188], [6.85, 2.655, 7.758], [7.393, 7.623, 7.124], [4.135, 9.879, 5.673], [9.3, 3.389, 10.254], [6.1, 3.565, 0.684], [7.233, 5.304, 5.588], [6.448, 0.38, 2.862], [9.358, 0.847, 9.159], [0.116, 5.265, 1.456], [4.732, 4.619, 9.301], [4.224, 10.038, 0.017], [4.45, 1.791, 8.624], [4.877, 5.934, 1.014], [5.684, 3.474, 3.638], [1.581, 4.578, 7.446], [3.204, 2.015, 6.29], [2.253, 7.081, 7.104], [4.323, 7.201, 9.166], [9.638, 5.188, 7.033], [8.561, 2.097, 2.257], [1.362, 2.53, 9.373], [0.705, 1.326, 5.146], [5.083, 6.963, 6.2], [3.189, 9.382, 8.288], [10.383, 2.408, 7.532], [3.195, 4.308, 2.389], [3.464, 8.531, 3.382], [8.598, 2.452, 4.968], [0.316, 4.319, 4.891], [7.771, 7.99, 2.46], [8.638, 4.823, 3.093], [5.79, 1.304, 5.857], [8.188, 10.391, 6.961], [8.759, 8.304, 9.374], [10.322, 6.06, 9.591], [5.827, 9.879, 8.254], [7.582, 6.039, 0.604]], "Sn": [[5.942, 6.175, 10.039], [8.117, 7.994, 0.536], [8.877, 6.677, 8.188]], "W": [[0.961, 6.611, 0.207], [4.966, 2.4, 7.052], [6.806, 7.037, 5.491], [0.403, 1.034, 9.058], [4.575, 9.058, 9.302]], "Zn": [[1.309, 8.589, 8.084], [4.817, 4.906, 4.839], [10.48, 9.708, 0.952], [6.161, 10.086, 6.321], [7.577, 0.878, 1.189], [8.927, 4.393, 5.091], [1.378, 8.603, 3.318], [7.092, 2.129, 3.743], [4.171, 2.589, 2.882], [4.903, 1.197, 10.475], [7.696, 9.605, 3.417], [9.646, 3.627, 1.438]]}}, "structure_relaxed_by_dft": {"cubic_cell_side_angstrom": 10.722, "positions_angstrom": {"In": [[0.619, 6.159, 6.035], [7.309, 3.314, 9.717], [9.409, 6.73, 2.982], [7.794, 10.162, 9.126], [3.872, 6.592, 2.662], [1.309, 4.747, 3.115], [3.778, 4.114, 0.357], [1.94, 1.085, 1.668], [8.535, 1.695, 6.875], [3.359, 5.553, 8.031], [10.088, 1.387, 3.573], [10.697, 4.159, 8.853], [6.661, 4.916, 2.24], [3.31, 7.898, 5.503], [9.762, 9.186, 5.755], [4.79, 10.101, 3.622], [1.274, 2.969, 6.203], [2.372, 0.221, 5.412]], "O": [[0.543, 6.839, 3.94], [1.314, 9.113, 5.285], [10.36, 7.831, 7.191], [10.129, 7.742, 1.14], [8.531, 10.004, 0.602], [3.624, 2.059, 0.88], [3.051, 5.876, 4.544], [3.295, 0.902, 3.405], [0.761, 10.277, 2.487], [6.808, 1.111, 10.155], [4.636, 4.157, 6.651], [0.636, 2.629, 2.348], [1.224, 8.118, 9.966], [1.037, 10.678, 7.758], [7.331, 5.416, 8.783], [6.374, 8.892, 4.745], [6.212, 8.216, 10.35], [2.028, 7.082, 1.621], [5.794, 6.305, 3.685], [9.2, 10.349, 4.202], [8.641, 7.468, 4.888], [0.888, 0.239, 10.619], [2.115, 5.376, 10.181], [6.842, 2.652, 7.734], [7.378, 7.619, 7.105], [4.126, 9.865, 5.677], [9.311, 3.373, 10.243], [6.096, 3.553, 0.678], [7.222, 5.288, 5.582], [6.422, 0.388, 2.854], [9.374, 0.805, 9.115], [0.104, 5.273, 1.453], [4.721, 4.595, 9.287], [4.215, 10.045, 0.045], [4.438, 1.762, 8.596], [4.858, 5.917, 1.01], [5.675, 3.468, 3.637], [1.597, 4.577, 7.443], [3.214, 2.024, 6.249], [2.247, 7.075, 7.089], [4.334, 7.186, 9.129], [9.631, 5.182, 7.023], [8.549, 2.093, 2.272], [1.397, 2.549, 9.392], [0.682, 1.32, 5.161], [5.071, 6.946, 6.191], [3.184, 9.347, 8.291], [10.397, 2.419, 7.554], [3.187, 4.305, 2.386], [3.468, 8.521, 3.369], [8.602, 2.44, 4.98], [0.315, 4.311, 4.884], [7.744, 7.968, 2.464], [8.627, 4.798, 3.081], [5.792, 1.297, 5.82], [8.174, 10.37, 6.942], [8.717, 8.281, 9.368], [10.298, 6.066, 9.585], [5.825, 9.873, 8.266], [7.564, 6.024, 0.605]], "Sn": [[5.925, 6.156, 10.028], [8.088, 7.984, 0.542], [8.855, 6.669, 8.166]], "W": [[0.943, 6.619, 0.208], [4.975, 2.394, 7.036], [6.791, 7.025, 5.463], [0.435, 1.056, 9.033], [4.576, 9.052, 9.317]], "Zn": [[1.309, 8.586, 8.069], [4.818, 4.889, 4.841], [10.451, 9.715, 0.948], [6.152, 10.061, 6.325], [7.558, 0.89, 1.196], [8.923, 4.377, 5.083], [1.378, 8.591, 3.293], [7.076, 2.113, 3.779], [4.163, 2.58, 2.88], [4.921, 1.211, 10.472], [7.684, 9.603, 3.395], [9.633, 3.614, 1.447]]}}, "run_times": ["melt and quench on the learned potential PET-MAD-S 1.6 (with VASP's single points, to correct its pressure), 6 runs (98 to 102 atoms): 3,384 to 6,146 s each on 16 vCPUs (AMD EPYC).", "r²SCAN+rVV10 relaxation in VASP, 6 runs (98 to 102 atoms): 775 to 19,244 s each on 16 vCPUs (AMD EPYC, Intel Xeon).", "r²SCAN response to a field in VASP, 3 runs (99 to 101 atoms): 2,059 to 3,887 s each on 16 vCPUs (AMD EPYC, Intel Xeon).", "r²SCAN+rVV10 force constants in VASP, 3 runs (99 to 101 atoms): 1,683 to 2,576 s each on 16 vCPUs (AMD EPYC, Intel Xeon).", "r²SCAN+rVV10 elastic constants in VASP, 5 runs (98 to 101 atoms): 2,847 to 6,092 s each on 16 vCPUs (AMD EPYC).", "HSE06 levels in VASP, 3 runs (99 to 101 atoms): 340 to 360 s each on 16 vCPUs (AMD EPYC).", "r²SCAN optical spectrum in VASP, 3 runs (99 to 101 atoms): 1,833 to 3,027 s each on 16 vCPUs (AMD EPYC, Intel Xeon)."]}